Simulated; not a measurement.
{"step": "MoO2(CH3)Br* → MoO2Br* + CH3*", "face": "Mo(321)", "about": "Part of a network of reactions for the thermal atomic layer deposition of Mo on itself. The slab was cut from the crystal at rev-vdW-DF2's lattice (a = 3.149 Å), and is 8.2 Å thick, with its lowest 45% of atoms held. It has narrow (110) terraces, between close-packed steps. In rev-vdW-DF2's tests of this slab with Cl, CO and an adatom, a finer k-mesh than the energies' moved an energy of adsorption by up to 0.02 eV (0.9%), a wider cell (where the site was the same) by 0.010 eV (0.5%), and more held layers by 0.007 eV (0.4%), where the percentages are of those energies' mean size.", "method": "Plane-wave PAW DFT in our DFT code. rev-vdW-DF2 made the structures and vibrations, from starts that learned potentials proposed, and r²SCAN+rVV10, optB88-vdW and RPBE are single points on those structures. optB88-vdW is close kin to rev-vdW-DF2, so their agreement shows little, and RPBE has no dispersion, so it binds large fragments too weakly. A star marks what is adsorbed. Each fragment is alone in its cell on a clean face, where a film that grows is crowded and rough. Energies are electronic, with no zero-point energy unless they say so. The slab is Mo66, with its lowest 30 atoms held, in a cell of 1.11 nm² by 25 Å, with a dipole correction. Its k-mesh is 2×2 shifted for structures and 3×3 for energies, which are extrapolated from a Gaussian smearing of 0.2 eV. Each energy had a search for lower electronic states. rev-vdW-DF2's also tested for a magnet, and the other methods have spin only where it found one. Wavenumbers are with the slab held still, so by the reduced mass the stretch of a bond to one of its atoms is too low, by up to about half where that atom is much the lighter. Reactants and products are each at their lowest found, and apart, from runs that aren't among those timed here. Atoms count as bonded within 1.22 times the sum of their covalent radii plus 0.1 Å, and hollows of different stacking aren't told apart.", "search": "The learned potential PET-MAD began 18 scans and 40 guesses with the bonds half made, and refined the lowest, which it also tried at 24 other places. Another learned potential climbed from 32 copies of the lowest tops. DFT tried 2 of the lowest paths, and a lower one may exist. Moves between sites and conformers are taken to be faster than the step. One calculator jumped between all these structures, which is the likely cause of any warning on its trajectory's energy.", "known_errors": ["Against 15 barriers of small molecules on Ru, Rh, Ir and NiAl, derived from measurements (three are those of functionals that match molecular beams, one of them RPBE), the mean absolute error was 0.41 eV (46% of the mean size) in rev-vdW-DF2, 0.50 (55%) in r²SCAN+rVV10, 0.35 (39%) in optB88-vdW and 0.16 (18%) in RPBE. On average rev-vdW-DF2 put the 7 from the gas 0.56 eV (77%) too low, the 5 splittings on the surface 0.29 eV (31%) too low and the 3 recombinations 0.28 eV (22%) too high. In rev-vdW-DF2, 29 differences between them of over 0.2 eV (0.87 on average) were 58% off, and 86% had the right sign. So rev-vdW-DF2 missed our pass mark (0.2 eV and 25%, with differences under 50% off and 85% right in sign). RPBE met it. Trends between faces are barely tested. No measured case had a halogen, a precursor or a large ligand, or was on Mo or a silicide.", "In all 26 whole reactions that were checked against tabulated enthalpies (of metal halides, carbonyls and RuO₄), all four methods put the way from the gaseous precursor to the film too far uphill, by a mean 1.6 to 1.9 eV a molecule (47% to 57% of the mean size). Their spread doesn't show this error, and how it's shared among the steps is unknown.", "A random 162 steps were searched again on PET-MAD alone, about three times as hard and from another seed. In rev-vdW-DF2 its top was over 0.1 eV lower (about 14% of a typical barrier) in 24, and that much higher in 11. Only 10 of the lower ones were converged saddles that lead to the products, and those were at most 0.5 eV lower.", "As a test of the program alone, VASP made r²SCAN+rVV10 single points on the same structures for 1099 steps of smaller fragments without spin. Its barriers differed from our DFT code's by a mean 0.004 eV (0.6% of their mean size), and by at most 0.03."], "outcome": "The top is a saddle that was converged on DFT's forces, with a negative curvature along its mode. DFT relaxations from its two sides gave the structures before and after it. Those could stop at 0.05 eV/Å, so either may be a shelf and no true minimum.", "top_above_the_reactants_eV": {"rev-vdW-DF2": 0.39, "r²SCAN+rVV10": 0.3, "optB88-vdW": 0.36, "RPBE": 0.36, "range": "0.09 eV, 26% of their mean size (0.09 eV without RPBE)"}, "reaction_energy_eV": {"rev-vdW-DF2": -0.71, "r²SCAN+rVV10": -0.73, "optB88-vdW": -0.75, "RPBE": -0.85, "range": "0.14 eV, 18% of their mean size (0.04 eV without RPBE)", "signs": "agree"}, "rates": {"about": "By transition-state theory, at kT/h over the highest in free energy of the top and the two sides, with no tunnelling, diffusion or count of equivalent paths. Where two fragments meet, a constant is per site, and is to be multiplied by both coverages. The adsorbate's atoms vibrate harmonically on a rigid slab, with imaginary modes and those under 50 cm⁻¹ raised to that, which understates the entropy of what is loosely bound.", "°C": [200, 300, 400], "forward": {"rev-vdW-DF2_zero_point_change_to_the_top_eV": -0.01, "rev-vdW-DF2_prefactor_over_the_top_at_300_°C_per_s": "7.9e+12", "log10_rate_constant_per_s": {"rev-vdW-DF2": [8.8, 9.5, 10.1], "r²SCAN+rVV10": [9.8, 10.3, 10.7], "optB88-vdW": [9.1, 9.8, 10.3], "RPBE": [9.2, 9.8, 10.3], "range": [1.0, 0.8, 0.6], "range_without_RPBE": [1.0, 0.8, 0.6]}}, "backward": {"rev-vdW-DF2_zero_point_change_to_the_top_eV": -0.01, "rev-vdW-DF2_prefactor_over_the_top_at_300_°C_per_s": "2.8e+12", "log10_rate_constant_per_s": {"rev-vdW-DF2": [0.7, 2.8, 4.2], "r²SCAN+rVV10": [1.6, 3.5, 4.8], "optB88-vdW": [0.6, 2.7, 4.1], "RPBE": [-0.3, 1.9, 3.5], "range": [1.9, 1.6, 1.3], "range_without_RPBE": [1.0, 0.8, 0.7]}}}, "in_rev-vdW-DF2": {"apart": {"MoO2(CH3)Br*": "Mo to 6 Mo; Br to 1 Mo; C to 1 Mo; H to 1 Mo; O to 3 Mo; O to 2 Mo", "MoO2Br*": "Mo to 6 Mo; Br to 1 Mo; O to 3 Mo; O to 2 Mo", "CH3*": "C to 2 Mo"}, "along_the_path": {"before": {"eV_against_the_top_on_the_structures_mesh": -0.22, "parting_Mo1–C3_Å": 2.49, "bonded": "Mo to 4 Mo; Br to 2 Mo; C to 2 Mo; H to 1 Mo; O to 3 Mo; O to 2 Mo"}, "top": {"eV_against_the_top_on_the_structures_mesh": 0.0, "parting_Mo1–C3_Å": 2.74, "bonded": "Mo to 5 Mo; Br to 2 Mo; C to 2 Mo; H to 1 Mo; O to 2 Mo (×2)"}, "after": {"eV_against_the_top_on_the_structures_mesh": -1.54, "parting_Mo1–C3_Å": 3.94, "bonded": "Mo to 6 Mo; Br to 3 Mo; C to 2 Mo; O to 3 Mo; O to 2 Mo"}}, "at_the_top": {"bonds_to_the_slab_Å": {"Mo1–Mo(s)": [2.62, 2.76, 2.82, 2.95, 3.24], "Br2–Mo(s)": [2.71, 2.76], "C3–Mo(s)": [2.25, 2.41], "H4–Mo(s)": [2.09], "O7–Mo(s)": [2.01, 2.2], "O8–Mo(s)": [1.97, 2.16]}, "own_bonds_Å": {"Mo1–Br2": 2.74, "C3–H4": 1.14, "C3–H5": 1.12, "C3–H6": 1.1, "Mo1–O7": 1.94, "Mo1–O8": 2.0}, "bader_charge_e": -2.13, "bader_charges_e": {"Mo1": 1.02, "Br2": -0.52, "C3": -0.46, "H4": -0.03, "H5": -0.03, "H6": 0.04, "O7": -1.08, "O8": -1.07}, "work_function_eV": {"clean": 4.45, "with_it": 4.23}, "d_band_centre_of_the_bonded_atoms_when_clean_eV": -0.19, "moment_of_the_cell_μB": 0.18, "largest_move_of_a_slab_atom_Å": 0.17, "wavenumbers_cm-1": "120i 53 90 117 126 142 147 183 242 282 331 395 398 442 501 532 552 709 1235 1319 1380 2540 2733 2951", "structure_Å": "Mo1 0.00 0.00 1.07; Br2 2.68 -0.09 1.64; C3 0.12 -2.61 1.90; H4 0.99 -3.33 2.03; H5 0.55 -1.72 2.43; H6 -0.68 -2.97 2.58; O7 0.39 1.89 0.88; O8 -1.83 -0.67 1.56; Mo(s) -1.16 0.56 -1.44; Mo(s) 0.85 -1.29 -1.45; Mo(s) 1.81 1.17 -0.65; Mo(s) -3.10 -0.15 0.15; Mo(s) -1.17 -2.15 0.12; Mo(s) 3.86 -0.71 -0.72; Mo(s) 0.84 -3.96 0.04; Mo(s) -0.18 3.12 -0.61"}}, "notes": ["Past the top further bonds part, to give MoO2* + CH3* + Br*, so the path doesn't end at the equation's products, and any backward rate follows only from detailed balance."], "run_times": ["a search for a fragment's poses with the learned potential PET-MAD (74 atoms): 456 s on 16 vCPUs (AMD EPYC).", "a search for a step's saddles with the learned potential PET-MAD (74 atoms): 1,560 s on 16 vCPUs (Intel Xeon).", "rev-vdW-DF2 search for a saddle and its ends in our DFT code, with the learned potential PET-MAD choosing the steps, 2 runs (74 atoms): 643 to 1,578 s each on 16 vCPUs (AMD EPYC).", "rev-vdW-DF2 relaxation of a slab in our DFT code (66 atoms): 29 s on 16 vCPUs (AMD EPYC).", "rev-vdW-DF2 single point on a slab in our DFT code, with a search for lower electronic states, 3 runs (66 to 74 atoms): 16 to 2,056 s each on 16 vCPUs (AMD EPYC, Intel Xeon).", "r²SCAN+rVV10 single point on a slab in our DFT code, with a search for lower electronic states, 2 runs (66 to 74 atoms): 117 to 2,120 s each on 16 vCPUs (AMD EPYC).", "optB88-vdW single point on a slab in our DFT code, with a search for lower electronic states, 2 runs (66 to 74 atoms): 36 to 497 s each on 16 vCPUs (AMD EPYC).", "RPBE single point on a slab in our DFT code, with a search for lower electronic states, 2 runs (66 to 74 atoms): 34 to 596 s each on 16 vCPUs (AMD EPYC, Intel Xeon).", "searches for saddles and their ends with a learned potential, and not DFT (74 atoms): 35 s on one shared H100.", "rev-vdW-DF2 force constants of an adsorbate by finite differences in our DFT code, 2 runs (74 atoms): 1,537 to 2,590 s each on 16 vCPUs (Intel Xeon)."]}